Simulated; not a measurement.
{"material": "amorphous Al₀.₈La₀.₂O₁.₂₉N₀.₁₄ on GaN", "family": "amorphous insulators on GaN and silicon carbide", "design": {"channel": "GaN", "host": "Al", "guest": "La", "share": 0.2, "nitrogen": 0.1}, "what": "one cell of amorphous Al₀.₈La₀.₂O₁.₂₉N₀.₁₄", "formula": "Al39La10N7O63", "method": "Quenched from the melt with the learned potential PET-MAD, which also gave the vibrations, and relaxed with its cell in r²SCAN (our DFT code). The gap with vibrations is from one snapshot, so its difference from the gap at rest is noisy. A gap is at Γ. It passes over one filled level for every 20 anions, and up to as many empty ones that are spread over fewer than ten atoms. The optical permittivity is from r²SCAN in VASP.", "check_against_measurements": {"summary": "Barriers for holes were compared with 18 photoemission values from three groups, mostly of simple oxides on GaN. A change of insulator within one group's values was 0.63 eV off, against 1.03 eV for predicting no change, but among the metal oxides alone it was hardly better than predicting no change. Barriers for electrons failed the same check (1.6 eV off, no better than no change), and oxynitrides, the interface's own dipole and the other properties are unchecked.", "properties": {"barrier for holes": {"bar": "missed, with an error in a change of 0.63 eV, where 0.5 was allowed and predicting no change gives 1.03", "least_change_taken_as_resolved": "0.65 eV"}}, "failed": {"barrier for electrons": "an error in a change of 1.63 eV, against a bar of 0.50 and 1.60 for predicting no change"}}, "known_limit": "Against 12 measured cases on GaN and SiC, ten of this method's conduction edges were within about 0.8 eV, as often high as low. MgO's was about 3 eV too low, and that of an oxide of Al and Ti 1.5 eV too high. So a change in the barrier for electrons between insulators was no better than predicting none.", "caveats": ["By our own rule, a cell is partly crystallised if its cations' strongest Bragg peak is over half a perfect crystal's. Glassy ones have 0.15 to 0.4 of it, and some lie between.", "The hybrid's gaps of these glasses can miss those of real films by about 2 eV either way. Silica's is 9.9 eV against a measured 8.9 (Afanas'ev and Stesmans, 2000), and MgO's barriers on GaN are 2.3 eV for holes and 0.1 for electrons, against a measured 1.2 and 2.8 (Supardan and colleagues, 2019)."], "quench_ps": 13.8, "partly_crystallised": false, "gap_ev": {"r2scan": 3.992, "hse06": 4.923, "dielectric_dependent_pbe0": 6.357, "dielectric_dependent_pbe0_with_vibrations": 6.22}, "cations": {"Al": {"anions_around": 4.231, "median_bond_angstrom": 1.791}, "La": {"anions_around": 6.9, "median_bond_angstrom": 2.539}}, "largest_force_left_ev_angstrom": 0.041, "structure_from_learned_potential": {"lattice_angstrom": [[11.689, 0.0, 0.0], [0.0, 11.689, 0.0], [0.0, 0.0, 11.689]], "sites_fractional": [["O", 0.7159, 0.7622, 0.6656], ["O", 0.2309, 0.5511, 0.0906], ["N", 0.6255, 0.5318, 0.2549], ["O", 0.2758, 0.6006, 0.7604], ["O", 0.5593, 0.7012, 0.3815], ["O", 0.4571, 0.5211, 0.4489], ["O", 0.756, 0.9256, 0.0621], ["Al", 0.8653, 0.3237, 0.2262], ["La", 0.4363, 0.4245, 0.0158], ["O", 0.8775, 0.2954, 0.6333], ["O", 0.6724, 0.1524, 0.0175], ["N", 0.411, 0.43, 0.2349], ["O", 0.8523, 0.9474, 0.4701], ["N", 0.5599, 0.8365, 0.8963], ["Al", 0.531, 0.1659, 0.9652], ["O", 0.0177, 0.0681, 0.7314], ["Al", 0.4459, 0.9324, 0.832], ["Al", 0.6154, 0.8629, 0.041], ["La", 0.9479, 0.7266, 0.4624], ["La", 0.3423, 0.2065, 0.2614], ["O", 0.9681, 0.7407, 0.6572], ["Al", 0.9844, 0.9768, 0.8428], ["La", 0.1651, 0.7649, 0.7174], ["Al", 0.9584, 0.6529, 0.9389], ["Al", 0.7059, 0.305, 0.0001], ["La", 0.0478, 0.3384, 0.5604], ["Al", 0.2134, 0.8931, 0.9645], ["O", 0.7807, 0.4068, 0.9059], ["O", 0.0118, 0.1312, 0.5203], ["Al", 0.6951, 0.6945, 0.3011], ["Al", 0.337, 0.4374, 0.4304], ["Al", 0.3458, 0.2308, 0.5877], ["O", 0.1636, 0.9378, 0.5761], ["O", 0.2202, 0.5029, 0.3457], ["La", 0.4899, 0.859, 0.2934], ["La", 0.6013, 0.5961, 0.5673], ["Al", 0.9084, 0.5894, 0.1835], ["O", 0.0075, 0.68, 0.2479], ["O", 0.5133, 0.6796, 0.7424], ["N", 0.2023, 0.8025, 0.0988], ["Al", 0.905, 0.918, 0.0554], ["O", 0.0958, 0.8826, 0.8691], ["Al", 0.7086, 0.5319, 0.8545], ["N", 0.7498, 0.0773, 0.2711], ["O", 0.5532, 0.9797, 0.1201], ["Al", 0.2532, 0.4553, 0.2053], ["O", 0.3132, 0.8702, 0.8513], ["O", 0.0097, 0.9253, 0.1722], ["O", 0.9746, 0.2341, 0.2588], ["Al", 0.5953, 0.8065, 0.7408], ["Al", 0.3162, 0.1227, 0.9696], ["O", 0.9521, 0.7729, 0.0308], ["Al", 0.4775, 0.9813, 0.548], ["Al", 0.69, 0.0479, 0.1325], ["O", 0.7123, 0.4366, 0.4966], ["O", 0.4304, 0.1148, 0.5767], ["O", 0.8849, 0.4683, 0.268], ["O", 0.3789, 0.8933, 0.4687], ["Al", 0.2314, 0.8646, 0.461], ["O", 0.7786, 0.6596, 0.1656], ["O", 0.167, 0.0955, 0.2532], ["Al", 0.7403, 0.3108, 0.573], ["Al", 0.1617, 0.3328, 0.8597], ["O", 0.6075, 0.3591, 0.0962], ["O", 0.5945, 0.9731, 0.4522], ["O", 0.8343, 0.643, 0.8432], ["O", 0.274, 0.4313, 0.893], ["Al", 0.0564, 0.7783, 0.1487], ["Al", 0.1836, 0.9555, 0.1883], ["O", 0.9361, 0.5398, 0.0403], ["O", 0.5082, 0.9201, 0.6889], ["O", 0.1458, 0.3892, 0.7235], ["O", 0.732, 0.3303, 0.2962], ["O", 0.2553, 0.4872, 0.5542], ["Al", 0.8469, 0.7657, 0.7405], ["O", 0.7477, 0.1889, 0.4804], ["Al", 0.9124, 0.4037, 0.9803], ["O", 0.7818, 0.6277, 0.4074], ["Al", 0.1666, 0.5766, 0.4682], ["O", 0.9517, 0.0366, 0.9766], ["O", 0.3683, 0.652, 0.9702], ["Al", 0.2358, 0.5787, 0.9114], ["O", 0.0364, 0.3417, 0.9391], ["O", 0.5419, 0.2374, 0.3064], ["O", 0.8464, 0.3067, 0.0776], ["La", 0.0777, 0.1842, 0.0791], ["O", 0.86, 0.9042, 0.7962], ["Al", 0.7531, 0.4807, 0.3563], ["O", 0.63, 0.4765, 0.7361], ["O", 0.0975, 0.6369, 0.8898], ["Al", 0.7285, 0.9613, 0.3826], ["O", 0.1791, 0.8854, 0.3242], ["Al", 0.6463, 0.6095, 0.1078], ["O", 0.4027, 0.3525, 0.6864], ["O", 0.5802, 0.7458, 0.1286], ["N", 0.2343, 0.0232, 0.0512], ["O", 0.3263, 0.2913, 0.4478], ["O", 0.0249, 0.5431, 0.4932], ["O", 0.4409, 0.0725, 0.8867], ["O", 0.1811, 0.7228, 0.4978], ["Al", 0.501, 0.6824, 0.8964], ["Al", 0.3025, 0.6842, 0.1128], ["Al", 0.5695, 0.3753, 0.2406], ["Al", 0.1168, 0.0747, 0.6171], ["O", 0.2084, 0.3194, 0.1632], ["Al", 0.2809, 0.4606, 0.7034], ["O", 0.7124, 0.8408, 0.3002], ["N", 0.6015, 0.5751, 0.9613], ["La", 0.981, 0.0591, 0.3427], ["O", 0.4142, 0.21, 0.0513], ["O", 0.3857, 0.6795, 0.236], ["La", 0.8382, 0.0833, 0.6292], ["Al", 0.5542, 0.3414, 0.741], ["Al", 0.6802, 0.1937, 0.3481], ["O", 0.5615, 0.2954, 0.8882], ["O", 0.206, 0.1925, 0.6232], ["Al", 0.4785, 0.5792, 0.3078], ["O", 0.2122, 0.2018, 0.9029], ["O", 0.6419, 0.2519, 0.667]]}, "structure_after_r2scan": {"lattice_angstrom": [[11.564, -0.036, -0.165], [-0.036, 11.934, 0.1], [-0.165, 0.1, 11.518]], "sites_fractional": [["O", 0.7125, 0.7666, 0.6631], ["O", 0.2288, 0.5449, 0.0811], ["N", 0.6207, 0.5242, 0.2513], ["O", 0.2701, 0.5953, 0.7528], ["O", 0.5642, 0.7059, 0.3743], ["O", 0.4528, 0.5287, 0.4468], ["O", 0.759, 0.9275, 0.0711], ["Al", 0.8615, 0.3237, 0.2303], ["La", 0.4342, 0.4271, 0.0172], ["O", 0.879, 0.3057, 0.627], ["O", 0.6687, 0.1539, 0.0222], ["N", 0.4044, 0.4234, 0.2394], ["O", 0.8492, 0.9684, 0.4927], ["N", 0.5609, 0.8353, 0.9043], ["Al", 0.5257, 0.1731, 0.9671], ["O", 0.0237, 0.0611, 0.733], ["Al", 0.4513, 0.9376, 0.838], ["Al", 0.6195, 0.8597, 0.0514], ["La", 0.9366, 0.731, 0.4579], ["La", 0.3353, 0.2041, 0.2692], ["O", 0.9664, 0.7447, 0.6573], ["Al", 0.9867, 0.9688, 0.8437], ["La", 0.1657, 0.762, 0.7122], ["Al", 0.9572, 0.6516, 0.9394], ["Al", 0.7014, 0.3067, 0.9994], ["La", 0.0442, 0.3477, 0.5427], ["Al", 0.2168, 0.8906, 0.9611], ["O", 0.7744, 0.4134, 0.9085], ["O", 0.0164, 0.1445, 0.5214], ["Al", 0.7008, 0.7079, 0.2965], ["Al", 0.334, 0.4411, 0.4225], ["Al", 0.3519, 0.2273, 0.5848], ["O", 0.1534, 0.9442, 0.5542], ["O", 0.213, 0.5063, 0.3356], ["La", 0.4635, 0.8561, 0.297], ["La", 0.6015, 0.6041, 0.5648], ["Al", 0.9156, 0.5813, 0.1888], ["O", 0.0196, 0.6709, 0.2483], ["O", 0.5111, 0.6901, 0.7404], ["N", 0.2044, 0.7985, 0.0945], ["Al", 0.9081, 0.9113, 0.063], ["O", 0.0969, 0.8731, 0.8643], ["Al", 0.704, 0.5385, 0.857], ["N", 0.7479, 0.0737, 0.2784], ["O", 0.5536, 0.9706, 0.1295], ["Al", 0.2463, 0.4502, 0.2001], ["O", 0.3171, 0.8738, 0.8481], ["O", 0.0183, 0.9103, 0.1849], ["O", 0.9714, 0.2363, 0.2686], ["Al", 0.5973, 0.8124, 0.7442], ["Al", 0.3113, 0.1218, 0.9681], ["O", 0.9513, 0.7703, 0.0302], ["Al", 0.4842, 0.9813, 0.5505], ["Al", 0.6876, 0.0466, 0.136], ["O", 0.7006, 0.4362, 0.4953], ["O", 0.4375, 0.1169, 0.5488], ["O", 0.8834, 0.4637, 0.2742], ["O", 0.3867, 0.8765, 0.5002], ["Al", 0.2404, 0.8675, 0.4608], ["O", 0.7861, 0.6516, 0.1694], ["O", 0.1545, 0.0888, 0.2497], ["Al", 0.7357, 0.3143, 0.573], ["Al", 0.1567, 0.3297, 0.853], ["O", 0.6042, 0.3552, 0.0977], ["O", 0.5909, 0.9598, 0.4442], ["O", 0.8301, 0.6456, 0.8429], ["O", 0.2709, 0.4277, 0.8869], ["Al", 0.0615, 0.7698, 0.1463], ["Al", 0.1859, 0.9548, 0.1852], ["O", 0.9404, 0.5373, 0.0425], ["O", 0.5225, 0.936, 0.6982], ["O", 0.1455, 0.3825, 0.7119], ["O", 0.7272, 0.3266, 0.2979], ["O", 0.252, 0.4932, 0.5452], ["Al", 0.8456, 0.7699, 0.7391], ["O", 0.7371, 0.1911, 0.487], ["Al", 0.9111, 0.4057, 0.9794], ["O", 0.7763, 0.6221, 0.4082], ["Al", 0.1626, 0.5841, 0.4556], ["O", 0.9585, 0.0251, 0.9811], ["O", 0.3631, 0.651, 0.9627], ["Al", 0.2308, 0.572, 0.9044], ["O", 0.0306, 0.3427, 0.9311], ["O", 0.5365, 0.2315, 0.3037], ["O", 0.8466, 0.3079, 0.0783], ["La", 0.0715, 0.1832, 0.0763], ["O", 0.8566, 0.904, 0.7974], ["Al", 0.7467, 0.4819, 0.3558], ["O", 0.6223, 0.4837, 0.7374], ["O", 0.0938, 0.6346, 0.8842], ["Al", 0.7318, 0.9571, 0.3911], ["O", 0.2552, 0.8982, 0.3121], ["Al", 0.6491, 0.6072, 0.1125], ["O", 0.4035, 0.3521, 0.6814], ["O", 0.602, 0.7475, 0.1513], ["N", 0.234, 0.0188, 0.048], ["O", 0.3163, 0.2978, 0.4492], ["O", 0.0212, 0.5509, 0.4868], ["O", 0.4395, 0.0755, 0.8892], ["O", 0.1766, 0.73, 0.4817], ["Al", 0.4972, 0.686, 0.8943], ["Al", 0.2981, 0.678, 0.104], ["Al", 0.5658, 0.3705, 0.2432], ["Al", 0.1199, 0.0758, 0.6162], ["O", 0.1987, 0.3163, 0.1644], ["Al", 0.2788, 0.4583, 0.6952], ["O", 0.7727, 0.8317, 0.3295], ["N", 0.598, 0.5807, 0.9645], ["La", 0.9744, 0.0635, 0.3501], ["O", 0.4077, 0.2113, 0.0515], ["O", 0.389, 0.6725, 0.2251], ["La", 0.8396, 0.0946, 0.6389], ["Al", 0.5541, 0.3481, 0.7409], ["Al", 0.6766, 0.1897, 0.3491], ["O", 0.5605, 0.2999, 0.8903], ["O", 0.2227, 0.1777, 0.6359], ["Al", 0.4823, 0.5798, 0.3047], ["O", 0.2034, 0.2021, 0.9053], ["O", 0.6457, 0.259, 0.6769]]}, "run_times": ["r²SCAN and HSE06 on the channel's crystal in our DFT code (4 atoms): 11 s on 16 vCPUs (Intel Xeon).", "melt, quench and vibrations of the glass with PET-MAD, 6 runs (119 atoms): 2,115 to 2,986 s each on 4 vCPUs (AMD EPYC).", "r²SCAN relaxation of the glass in our DFT code, 6 runs (119 atoms): 198 to 490 s each on 16 vCPUs (AMD EPYC, Intel Xeon).", "levels of the glass in our DFT code, once with HSE06 and twice with dielectric-dependent PBE0, 6 runs (119 atoms): 225 to 954 s each on 16 vCPUs (AMD EPYC, Intel Xeon).", "melt and quench of the insulator on the channel with PET-MAD, 10 runs (298 atoms): 746 to 1,863 s each on 16 vCPUs (AMD EPYC, Intel Xeon).", "r²SCAN relaxation of the stack in our DFT code, 10 runs (388 atoms): 363 to 1,277 s each on 16 vCPUs (AMD EPYC, Intel Xeon)."]}